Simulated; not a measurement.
{"formula": "BaAl4S7", "space_group": "Pmn2_1", "property": "point defect", "of": {"defect": "S on Al's site", "site": ["Al", "4b", 0.2479, 0.1848, 0.4179]}, "method": {"name": "r²SCAN supercell at one k-point, searched from several starting structures in PBEsol, corrected for its size, and set against HSE06's band edges", "program": "VASP 6.6.1, with our DFT code for the band edges and the permittivity, and pydefect 0.10.1 for the correction", "known_error": "This sort of defect wasn't checked systematically, but donors' levels deeper than 0.1 eV were 0.4 eV from measured ones on average, and anion vacancies' 0.6 eV; formation energies were 0.5 eV off for Schottky and Frenkel pairs, nearly all in halides, and a like calculation of neutral oxygen vacancies was 0.8 eV off."}, "notes": ["The remaining notes are on the crystal's structure and ground state.", "The gap in r²SCAN is typically 20 to 30% too narrow, by our tests."], "caution": "Some of these results are doubtful; see the notes after them.", "structure": {"cell": {"a": 14.908, "b": 6.253, "c": 5.924}, "sites": [["Ba", "2a", 0, 0.1566, 0], ["Al", "4b", 0.1194, 0.6711, 0.4009], ["Al", "4b", 0.2479, 0.1848, 0.4179], ["S", "2a", 0, 0.856, 0.5152], ["S", "4b", 0.1168, 0.3283, 0.5058], ["S", "4b", 0.1193, 0.6939, 0.0232], ["S", "4b", 0.2511, 0.1672, 0.0286]], "relaxed_in": "r²SCAN", "starting_structure": "a measured one from the Crystallography Open Database"}, "values": {"host_band_gap_eV": 4.15, "stable_charges": [3, 2, 1, 0, -1, -3], "further_charges_may_be_stable": true, "transition_levels": [{"charges": "+3/+2", "above_valence_band_eV": 0.51, "below_conduction_band_eV": 3.64}, {"charges": "+2/+1", "above_valence_band_eV": 0.53, "below_conduction_band_eV": 3.62}, {"charges": "+1/0", "above_valence_band_eV": 1.06, "below_conduction_band_eV": 3.09}, {"charges": "0/-1", "above_valence_band_eV": 1.45, "below_conduction_band_eV": 2.7}, {"charges": "-1/-3", "above_valence_band_eV": 2.49, "below_conduction_band_eV": 1.67}], "formation_energy_with_fermi_level_at_valence_band_top_eV": {"+3": -0.07, "+2": 0.44, "+1": 0.97, "0": 2.03, "-1": 3.49, "-2": 6.15, "-3": 8.46}, "formation_energy_with_fermi_level_in_mid_gap_eV": 1.41, "growth_for_these_energies": {"favours_the_defect": "most", "chemical_potentials_from_elements_at_0_K_eV": {"S": 0.0, "Al": -3.11}, "in_equilibrium_with": ["elemental S", "solid BaAl₂S₄ (structure by analogy)"]}, "opposite_growth": {"chemical_potentials_from_elements_at_0_K_eV": {"S": -2.08, "Al": 0.0}, "in_equilibrium_with": ["elemental Al", "solid BaAl₂S₄ (structure by analogy)"], "adds_to_formation_energy_eV": 5.19}, "unpaired_electrons": {"+3": 0, "+2": 1, "+1": 0, "0": 1, "-1": 0, "-3": 0}, "capture_of_a_carrier": {"charge_before": -3, "captures": "hole", "zero_phonon_line_eV": 2.31, "relaxation_energy_eV": 0.61, "mean_phonon_energy_meV": 31, "huang_rhys_factor": 19.4, "classical_barrier_to_nonradiative_capture_eV": 1.19, "emission_peak_if_radiative_eV": 1.7, "emission_width_at_300_K_eV": 0.44}}, "ground_state": {"method": "r²SCAN", "program": "our DFT code", "energy_above_hull_meV_per_atom": 0, "magnetic_order": "none"}, "notes_on_the_results": {"notes": ["Charges from +3 to −3 were calculated, in a supercell of 96 atoms whose images lie 12.5 Å apart. There, at one mean-value k-point, away from Γ, VASP relaxed 29 defect structures with PBEsol, and then, with r²SCAN, the best at each charge that the defect held. A relaxation stops, often at its first step in the second functional, once it is predicted to gain under 4 meV more in the first or 8 meV in the second, and that gain is counted. One that runs out of steps may have up to 50 meV left. The size correction (after Kumagai and Oba) uses a static permittivity of 11.4 to 14.5 by axis. Of two sites it is on the one that is lowest at a charge of +3, by 0.33 eV in PBEsol. Its other charges were started only there, and on another site its levels may differ.", "Aligned by the mean electrostatic potential, HSE06's valence-band top lies 0.46 eV below r²SCAN's, and its conduction-band bottom 0.11 eV above r²SCAN's, whose gap is 3.58 eV with the supercell's settings. Unless it is said below, a deep level stays put while those edges move, so its depth changes by that edge's shift.", "The level (−1/−3) takes more than one electron at once (negative U), and there the charge −2 lies 0.18 eV higher.", "At a charge of +3, it has 3 S at 2.02 to 2.21 Å, where Al had 4 S at 2.21 to 2.31 Å (of which 1 S is now 3.06 Å away), and 2 S atoms have moved 0.8 to 1.0 Å off their sites, and two S have formed a bond of 2.11 Å. At a charge of +2, with one unpaired electron and 68% of the atoms' spin on two S, it has 2 S at 2.03 Å, where Al had 4 S at 2.21 to 2.31 Å (of which 2 S are now 2.81 to 2.96 Å away), and lies 0.3 Å off the site, and one S atom has moved 1.0 Å towards the defect's site, and two S have formed a bond of 2.15 Å. At a charge of +1, it has 3 S at 2.02 to 2.23 Å, where Al had 4 S at 2.21 to 2.31 Å (of which 1 S is now 3.59 Å away), and lies 1.3 Å off the site. At a charge of 0, with one unpaired electron and 66% of the atoms' spin on two S, it has 2 S at 2.03 Å, where Al had 4 S at 2.21 to 2.31 Å (of which 2 S are now 2.78 to 3.53 Å away), and lies 1.3 Å off the site. At a charge of −1, it has 2 S at 2.05 to 2.10 Å, where Al had 4 S at 2.21 to 2.31 Å (of which 2 S are now 2.96 to 3.30 Å away), and lies 1.0 Å off the site, and one S atom has moved 0.8 Å away from the defect's site.", "At a charge of −3 the defect can capture a hole from the valence-band top, which frees 2.31 eV. The atoms then move, by 5.6 amu^½ Å in mass-weighted distance, and give 0.61 eV to phonons, so the emission peaks at 1.70 eV. Of that relaxation, 0.21 eV is the correction for the cell's size, mostly for the ions' polarisation beyond it. The motion and its forces are only those within the cell. By the forces that set off that motion, the phonons' mean energy is 31 meV, and so the Huang–Rhys factor is 19. That makes the band 0.33 eV wide at half its height in the cold, and 0.44 eV at 300 K. The two states' parabolas cross 1.2 eV up, which is the classical barrier to capture without light. Any error in HSE06's gap passes into these energies. This capture is at the level (−2/−3), 2.31 eV above the valence-band top and 1.84 eV below the conduction-band bottom. That isn't among the levels above, since the state at a charge of −2 misses being stable by 0.18 eV where it comes nearest. In that state, with one unpaired electron and 84% of the atoms' spin on three S, it has 1 S at 2.06 Å and 1 Al at 2.27 Å, where Al had 4 S at 2.21 to 2.31 Å (of which 3 S are now 2.83 to 3.31 Å away), and lies 1.3 Å off the site, and one S atom has moved 1.0 Å away from the defect's site. Stiff modes rule the phonons' mean energy, so the Huang–Rhys factor is a lower bound. The hole is taken from its band's edge, though by this method it first traps itself in this crystal, by 0.49 eV, which would lower the zero-phonon line by as much. In our tests in GaN, this method's emission peaks were 0.15 to 0.9 eV too low.", "A separate search, for the crystal's doping limits, found this defect lower, with a formation energy at the valence-band top of 0.52 eV at a charge of +1, though perhaps on another site. So a stable charge or a level may be missing or wrong here.", "With the Fermi level less than 0.02 eV above the valence-band top, or less than 1.33 eV below the conduction-band bottom, its energy is below zero, so it would form until it had pushed the Fermi level back.", "By this method, the last hole at a charge of +3 and +2 is bound hardly more deeply, if at all, than one that traps itself in the perfect crystal, which gains 0.49 eV with its self-interaction avoided. So it may belong or pass to the host, and those charges may not be stable. The charge +2 is stable by only 0.01 eV, which is within this method's error, so it may not be stable at all. Its structure at a charge of −3 isn't described here, and may differ by bonds that are broken or made. Only the nearest neighbours are listed, so longer bonds may be left out. HSE06 often makes so wide a gap too narrow, by a few tenths of an eV or, in the widest, by over 2 eV, so levels may lie further from one edge or both than is given, and one just inside the true gap may be missed. The edges' error also passes into the formation energies of charged states, and of those with a shallow or localised carrier."]}, "run_times": {"this_property": ["Our DFT code, r²SCAN single point (24 atoms, 18 k-points): 18 s on 4 vCPUs (AMD EPYC).", "Our DFT code, HSE06 single point with band energies (24 atoms, 12 k-points, bands at 3 k-points): 92 s on 16 vCPUs (AMD EPYC).", "Our DFT code, r²SCAN single point with band energies (24 atoms, 36 k-points, bands at 4 k-points): 26 s on 4 vCPUs (AMD EPYC).", "Our DFT code, r²SCAN DFPT Γ-point phonons, permittivity and Born charges with their ground state (24 atoms, 18 k-points, further k-points of its own for the field's response): 72 s on 16 vCPUs (AMD EPYC).", "Our DFT code, r²SCAN DFPT Γ-point phonons with their ground state (24 atoms, 72 k-points): 2.1 min on 16 vCPUs (AMD EPYC).", "pydefect, finite-size charge corrections, 34 runs: 2 to 3 s each on 4 vCPUs (AMD EPYC), summing to 1.7 min.", "Its runs, timed or not, include those on the perfect crystal, and any on an element, but not those behind its hull of competing phases."]}}